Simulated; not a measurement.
{"step": "C2* → 2 C*", "face": "NiSi₂(111)", "about": "Part of a network of reactions for the thermal atomic layer deposition of NiSi2 on itself. The slab was cut from the crystal at rev-vdW-DF2's lattice (a = 5.437 Å), and is 10.9 Å thick, with its lowest 50% of atoms held and Si outermost. In rev-vdW-DF2 it had the lowest surface energy of 18 endings of 9 low-index faces that aren't polar, each in its smallest cell, at chemical potentials midway between those of the film's equilibria with its two neighbouring solids. In rev-vdW-DF2's tests of this slab with Cl, CO and an adatom, a finer k-mesh than the energies' moved an energy of adsorption by up to 0.02 eV (2.5%), a wider cell (where the site was the same) by 0.009 eV (1.1%), and more held layers by 0.01 eV (1.2%), where the percentages are of those energies' mean size.", "method": "Plane-wave PAW DFT in our DFT code. rev-vdW-DF2 made the structures and vibrations, from starts that learned potentials proposed, and r²SCAN+rVV10, optB88-vdW and RPBE are single points on those structures. optB88-vdW is close kin to rev-vdW-DF2, so their agreement shows little, and RPBE has no dispersion, so it binds large fragments too weakly. A star marks what is adsorbed. Each fragment is alone in its cell on a clean face, where a film that grows is crowded and rough. Energies are electronic, with no zero-point energy unless they say so. The slab is Ni36Si72, with its lowest 54 atoms held, in a cell of 1.15 nm² by 25 Å, with a dipole correction. Its k-mesh is 2×2 shifted for structures and 3×3 shifted for energies, which are extrapolated from a Gaussian smearing of 0.2 eV. Each energy had a search for lower electronic states. rev-vdW-DF2's also tested for a magnet, and the other methods have spin only where it found one. Wavenumbers are with the slab held still, so by the reduced mass the stretch of a bond to one of its atoms is too low, by up to about half where that atom is much the lighter. Reactants and products are each at their lowest found, and apart, from runs that aren't among those timed here. Atoms count as bonded within 1.22 times the sum of their covalent radii plus 0.1 Å, and hollows of different stacking aren't told apart.", "search": "The learned potential PET-MAD began 18 scans and 40 guesses with the bonds half made, and refined the lowest, which it also tried at 24 other places. Another learned potential climbed from 32 copies of the lowest tops. DFT tried 3 of the lowest paths, and a lower one may exist. Moves between sites and conformers are taken to be faster than the step. One calculator jumped between all these structures, which is the likely cause of any warning on its trajectory's energy.", "known_errors": ["Against 15 barriers of small molecules on Ru, Rh, Ir and NiAl, derived from measurements (three are those of functionals that match molecular beams, one of them RPBE), the mean absolute error was 0.41 eV (46% of the mean size) in rev-vdW-DF2, 0.50 (55%) in r²SCAN+rVV10, 0.35 (39%) in optB88-vdW and 0.16 (18%) in RPBE. On average rev-vdW-DF2 put the 7 from the gas 0.56 eV (77%) too low, the 5 splittings on the surface 0.29 eV (31%) too low and the 3 recombinations 0.28 eV (22%) too high. In rev-vdW-DF2, 29 differences between them of over 0.2 eV (0.87 on average) were 58% off, and 86% had the right sign. So rev-vdW-DF2 missed our pass mark (0.2 eV and 25%, with differences under 50% off and 85% right in sign). RPBE met it. Trends between faces are barely tested. No measured case had a halogen, a precursor or a large ligand, or was on Mo or a silicide.", "No measured case had B, Si, P, a bare cluster or a C–C scission, and the error in an energy of formation grows with each atom.", "A random 162 steps were searched again on PET-MAD alone, about three times as hard and from another seed. In rev-vdW-DF2 its top was over 0.1 eV lower (about 14% of a typical barrier) in 24, and that much higher in 11. Only 10 of the lower ones were converged saddles that lead to the products, and those were at most 0.5 eV lower.", "As a test of the program alone, VASP made r²SCAN+rVV10 single points on the same structures for 1099 steps of smaller fragments without spin. Its barriers differed from our DFT code's by a mean 0.004 eV (0.6% of their mean size), and by at most 0.03."], "outcome": "The top is a saddle that was converged on DFT's forces, with a negative curvature along its mode. DFT relaxations from its two sides gave the structures before and after it. Those could stop at 0.05 eV/Å, so either may be a shelf and no true minimum.", "top_above_the_reactants_eV": {"rev-vdW-DF2": 2.83, "r²SCAN+rVV10": 3.36, "optB88-vdW": 2.68, "RPBE": 2.96, "range": "0.68 eV, 23% of their mean size (0.68 eV without RPBE)"}, "reaction_energy_eV": {"rev-vdW-DF2": 1.83, "r²SCAN+rVV10": 2.49, "optB88-vdW": 1.67, "RPBE": 1.64, "range": "0.85 eV, 45% of their mean size (0.82 eV without RPBE)", "signs": "agree"}, "rates": {"about": "By transition-state theory, at kT/h over the highest in free energy of the top and the two sides, with no tunnelling, diffusion or count of equivalent paths. Where two fragments meet, a constant is per site, and is to be multiplied by both coverages. The adsorbate's atoms vibrate harmonically on a rigid slab, with imaginary modes and those under 50 cm⁻¹ raised to that, which understates the entropy of what is loosely bound.", "°C": [200, 300, 400], "forward": {"rev-vdW-DF2_zero_point_change_to_the_top_eV": -0.06, "rev-vdW-DF2_prefactor_over_the_top_at_300_°C_per_s": "4.5e+12", "log10_rate_constant_per_s": {"rev-vdW-DF2": [-16.9, -11.7, -8.1], "r²SCAN+rVV10": [-22.6, -16.4, -12.1], "optB88-vdW": [-15.4, -10.5, -7.0], "RPBE": [-18.3, -12.9, -9.1], "range": [7.2, 5.9, 5.1], "range_without_RPBE": [7.2, 5.9, 5.1]}}, "backward": {"rev-vdW-DF2_zero_point_change_to_the_top_eV": -0.02, "rev-vdW-DF2_prefactor_over_the_top_at_300_°C_per_s": "9.9e+12", "log10_rate_constant_per_s": {"rev-vdW-DF2": [2.6, 4.4, 5.7], "r²SCAN+rVV10": [3.9, 5.5, 6.6], "optB88-vdW": [2.3, 4.2, 5.6], "RPBE": [-0.8, 1.6, 3.3], "range": [4.7, 3.9, 3.3], "range_without_RPBE": [1.6, 1.3, 1.0]}}}, "in_rev-vdW-DF2": {"apart": {"C2*": "C to 1 Ni and 1 Si (×2)", "C*": "C to 1 Ni and 3 Si"}, "along_the_path": {"before": {"eV_against_the_top_on_the_structures_mesh": -1.05, "parting_C1–C2_Å": 1.53, "bonded": "C to 2 Ni and 2 Si; C to 1 Ni and 3 Si"}, "top": {"eV_against_the_top_on_the_structures_mesh": 0.0, "parting_C1–C2_Å": 2.25, "bonded": "C to 2 Ni and 3 Si; C to 1 Ni and 2 Si"}, "after": {"eV_against_the_top_on_the_structures_mesh": -0.97, "parting_C1–C2_Å": 3.08, "bonded": "C to 2 Ni and 3 Si; C to 1 Ni and 3 Si"}}, "at_the_top": {"bonds_to_the_slab_Å": {"C1–Si(s)": [1.86, 1.92, 2.07], "C1–Ni(s)": [2.02, 2.18], "C2–Si(s)": [1.8, 1.81], "C2–Ni(s)": [2.01]}, "bader_charge_e": -3.56, "bader_charges_e": {"C1": -1.89, "C2": -1.67}, "work_function_eV": {"clean": 4.74, "with_it": 4.86}, "d_band_centre_of_the_bonded_atoms_when_clean_eV": -2.67, "largest_move_of_a_slab_atom_Å": 1.47, "wavenumbers_cm-1": "105i 331 364 417 696 859", "structure_Å": "C1 0.00 0.00 0.08; C2 -0.61 2.00 0.92; Si(s) -0.09 0.97 -1.57; Ni(s) -2.02 -0.16 -0.72; Ni(s) 1.83 -0.22 -0.73; Si(s) -0.59 -1.65 0.69; Si(s) 1.08 1.41 1.15; Ni(s) -0.13 3.10 -0.69; Si(s) -2.22 2.01 0.11"}}, "notes_on_the_results": {"doubts": ["The top moves an atom of the slab by 1.47 Å, so it doesn't simply lie on the face as that was cut."]}, "run_times": ["a search for a fragment's poses with the learned potential PET-MAD (110 atoms): 219 s on 16 vCPUs (AMD EPYC).", "a search for a step's saddles with the learned potential PET-MAD (110 atoms): 3,154 s on 16 vCPUs (AMD EPYC).", "rev-vdW-DF2 search for a saddle and its ends in our DFT code, with the learned potential PET-MAD choosing the steps, 2 runs (110 atoms): 565 to 1,704 s each on 16 vCPUs (AMD EPYC).", "rev-vdW-DF2 relaxation of a slab in our DFT code (108 atoms): 33 s on 16 vCPUs (AMD EPYC).", "rev-vdW-DF2 single point on a slab in our DFT code, with a search for lower electronic states, 3 runs (108 to 110 atoms): 17 to 344 s each on 16 vCPUs (AMD EPYC).", "r²SCAN+rVV10 single point on a slab in our DFT code, with a search for lower electronic states, 2 runs (108 to 110 atoms): 141 to 269 s each on 16 vCPUs (AMD EPYC).", "optB88-vdW single point on a slab in our DFT code, with a search for lower electronic states, 2 runs (108 to 110 atoms): 29 to 44 s each on 16 vCPUs (AMD EPYC).", "RPBE single point on a slab in our DFT code, with a search for lower electronic states, 2 runs (108 to 110 atoms): 36 to 50 s each on 16 vCPUs (AMD EPYC).", "searches for saddles and their ends with a learned potential, and not DFT (110 atoms): 11 s on one shared H100.", "rev-vdW-DF2 force constants of an adsorbate by finite differences in our DFT code (110 atoms): 218 s on 16 vCPUs (AMD EPYC)."]}